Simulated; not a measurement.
{"formula": "K2Fe(SO4)F3", "space_group": "Pbcn", "property": "Bader charges", "method": {"name": "r²SCAN+U (U = 2.5 eV on Fe), with Bader's analysis of the density", "program": "our DFT code", "known_error": "In our tests on over 100 crystals, our DFT code's and VASP's mean charges of an element differed by 0.01 e in the median, and by about 0.3 e at most, in perchlorates, where our DFT code's match a calculation with all the electrons."}, "notes": ["A Bader charge is not an oxidation state: in a salt it's usually smaller, and in an alloy it also counts how the atoms share the space.", "Our own script averages the atoms' charges, and gives any maximum of the density on a bond between two like atoms of a non-metal or metalloid to those atoms.", "The remaining notes are on the crystal's structure and ground state.", "In our tests on oxides, the gap in r²SCAN with a U missed measured ones by 0.5 eV on average, and was about as often too wide as too narrow.", "r²SCAN+U can choose the wrong magnetic order, or give one to a crystal that really has none."], "values": {"mean_charges_e": {"K": 0.91, "Fe": 2.1, "S": 4.07, "O": -1.42, "F": -0.77}, "mean_basin_volumes_Å3": {"K": 20.2, "Fe": 7.3, "S": 3.5, "O": 16.7, "F": 15.5}}, "structure": {"cell": {"a": 10.955, "b": 8.412, "c": 7.167}, "sites": [["K", "8d", 0.1967, 0.3284, 0.1877], ["Fe", "4a", 0, 0, 0], ["S", "4c", 0, 0.6854, 0.25], ["O", "8d", 0.0582, 0.2081, 0.6054], ["O", "8d", 0.0967, 0.4086, 0.8352], ["F", "4c", 0, 0.1027, 0.25], ["F", "8d", 0.1661, 0.0596, 0.9751]], "relaxed_in": "r²SCAN+U (U = 2.5 eV on Fe)", "starting_structure": "a calculated one from the Materials Cloud three-dimensional crystals database, as copied in the data set Massive Atomic Diversity"}, "ground_state": {"method": "r²SCAN+U", "program": "our DFT code", "energy_above_hull_meV_per_atom": 0, "magnetic_order": "antiferromagnetic"}, "run_times": {"this_property": ["Our DFT code, r²SCAN+U single point with Bader charges (44 atoms, 72 k-points, spin-polarised): 2.0 min on 16 vCPUs (AMD EPYC)."]}}